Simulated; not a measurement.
{"formula": "TaFeGe", "space_group": "P-62m", "property": "magnetic moments under pressure", "method": {"name": "r²SCAN, from cells of slightly less and more volume with the shape and atoms relaxed, at 0 K", "program": "dft", "known_error": "In our tests of r²SCAN on three strongly magnetic metals, the net moment's fall with pressure was within 12% of the measured one in two of them, but three times too small in YFe₂, and in 29 crystals whose d ln m/d ln V was 1 or more, another meta-GGA found no magnetic order in half, and typically differed by a factor of two in the rest."}, "notes": ["The values leave out spin–orbit coupling.", "The remaining notes are on the crystal's structure and ground state.", "r²SCAN can give a metal moments that are too large, or that the real one lacks, and can choose the wrong order."], "caution": "The crystal's structure or ground state is in some doubt; see the notes after the results.", "values": {"log_moment_slope_with_log_volume": 1.62, "hydrostatic_bulk_modulus_GPa": 190}, "structure": {"cell": {"a": 6.51, "c": 3.533}, "sites": [["Ta", "3f", 0.4092, 0, 0], ["Fe", "3g", 0.7454, 0, 0.5], ["Ge", "1a", 0, 0, 0], ["Ge", "2d", "1/3", "2/3", 0.5]], "relaxed_in": "r²SCAN", "starting_structure": "a calculated one from the Alexandria database"}, "ground_state": {"method": "r²SCAN", "program": "dft", "energy_above_hull_meV_per_atom": 0, "magnetic_order": "antiferromagnetic"}, "notes_on_the_results": {"notes": ["With 2% less and more volume (steps of 0.02 in ln V), and the shape and atoms relaxed, in the same magnetic order, the pressure changes by +3.97 and −3.61 GPa, which is a bulk modulus of 190 GPa. Each 1% of volume changes a by 0.33% and c by 0.33%.", "The integral of the spin density's size, which is 0.89 μB per atom, changes by −3.25% when squeezed and by +3.23% when stretched, so d ln m/d ln V is 1.62.", "The remaining notes are on the crystal's structure and ground state.", "A non-collinear magnetic order, of which none was calculated, is likely to be lower.", "In its magnetic order, a distortion shifts atoms by up to 0.03 Å, which is averaged out in the structure that is given."]}, "run_times": {"this_property": ["r²SCAN relaxation in a fixed cell, 6 runs (18 atoms, 360 k-points, spin-polarised): from 77 s (2 steps) to 2.4 min (4 steps) on 16 vCPUs, summing to 10 min."]}}